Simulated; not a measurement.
{"formula": "K2TlVSe4", "space_group": "I-42m", "property": "refractive index and optical absorption", "method": {"name": "r²SCAN+rVV10 by independent particles, moved to HSE06's gap, without excitons, local fields, phonons or spin–orbit coupling", "program": "dft", "known_error": "In our tests on 54 crystals with direct gaps over 1.2 eV, it missed the refractive index measured below the gap by 3% on average, while Abbe numbers were about a quarter too high, and absorption near the edge was often only half the measured."}, "notes": ["If p, d or f levels of Tl form a band edge, spin–orbit coupling mixes them, which can brighten a weak or forbidden transition, though not one that parity forbids, and can shrink the spread between polarisations.", "The onsets share the error of HSE06's gap. We have no test on such crystals, and in our tests on other compounds of early transition metals HSE06 was usually wider than the measured gap, mostly an edge of absorption, by 0.4 to 1.0 eV.", "Coordinates of k are in the reciprocal axes of the conventional cell.", "The remaining notes are on the crystal's structure and ground state.", "The gap in r²SCAN+rVV10 is typically 20 to 30% too narrow, by our tests."], "caution": "Some of these results are doubtful; see the notes after them.", "values": {"refractive_index_at_long_wavelengths": 2.54, "electronic_permittivity": 6.45, "refractive_index_at_589_nm": 3.03, "refractive_index_at_589_nm_by_polarisation": {"across c": 2.71, "along c": 3.58}, "birefringence_at_long_wavelengths": 0.446, "birefringence_at_589_nm": 0.869, "abbe_number": null, "onset_of_direct_absorption_at_1_per_μm_eV": 2.19, "onset_above_band_gap_eV": 0.06, "onset_of_direct_absorption_at_10_per_μm_eV": 2.48, "direct_absorption_at_589_nm_per_μm": 0, "efficiency_of_an_ideal_solar_cell_0.5_μm_thick_by_direct_absorption_percent": 18.1}, "structure": {"cell": {"a": 7.832, "c": 7.693}, "sites": [["K", "4c", 0, 0.5, 0], ["Tl", "2a", 0, 0, 0], ["V", "2b", 0, 0, 0.5], ["Se", "8i", 0.1646, 0.1646, 0.3201]], "relaxed_in": "r²SCAN+rVV10", "starting_structure": "a calculated one from the Open Quantum Materials Database"}, "ground_state": {"method": "r²SCAN+rVV10", "program": "dft", "energy_above_hull_meV_per_atom": 19, "magnetic_order": "none"}, "notes_on_the_results": {"notes": ["Every transition is moved up by 0.70 eV, which makes the least direct gap 2.15 eV, as in HSE06. The band gap in HSE06 is 2.12 eV, and without phonons nothing is absorbed between the two.", "The transition across r²SCAN+rVV10's least direct gap, at the zone-boundary point k = (1, 0, 0), is weak: its Kane energy 2|p|²/m is 0.52 eV, as a mean over polarisations (0.00 across c and 1.6 along c). The first transition at that point whose mean Kane energy is 1 eV or more lies 0.94 eV higher.", "Some polarisation reaches 1 per μm at 2.16 eV, and at 2.25 eV all of them do, a spread of 0.10 eV. By axis, it is first reached at 2.25 eV across c and 2.16 eV along c.", "Up to 9 eV, the mean ε₂, smoothed by 0.1 eV, has 5 peaks, of which the lowest in energy and the most prominent are 7.3 at 3.0 eV, 8.4 at 3.8 eV, 10 at 4.9 eV and 5.6 at 6.1 eV.", "The mean index rises by 0.7569 from 656 to 486 nm, for an Abbe number of 2.7, which doesn't count, since the crystal absorbs at or near those wavelengths.", "Sunlight (AM1.5G) offers 12.1 mA/cm² above the band gap of 2.12 eV, of which a film 500 nm thick on a mirror, with no reflection at its front, absorbs 10.8. With only the radiative loss of a perfect absorber with that gap, a film's efficiency would be 18.1%.", "Spin–orbit coupling, which is left out, narrows the least direct gap by 0.07 eV, and may move the onsets by as much. The absorption at 589 nm could then be much stronger."]}, "run_times": {"this_property": ["HSE06 single point (8 atoms, 4×4×4 k-mesh): 14 s on 16 vCPUs (Intel Xeon).", "r²SCAN+rVV10 single point with independent-particle optics (8 atoms, 72 k-points, 36-point k-mesh for the optics, 101 bands, k·p interpolation between the k-points): 29 s on 4 vCPUs (AMD EPYC).", "r²SCAN+rVV10 single point with independent-particle optics (8 atoms, 72 k-points, 1 k-point for the optics, 19 empty bands): 17 s on 4 vCPUs (AMD EPYC).", "Together these used 6.8 vCPU-minutes."]}}